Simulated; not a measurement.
{"formula": "Sc6C2Se3S", "space_group": "C2/m", "property": "relaxed structure and formation energy", "method": {"name": "r²SCAN", "program": "dft", "known_error": "On compounds other than oxides and halides in our tests, it missed measured formation enthalpies by 0.06 eV per atom and volumes by 1.6% on average. Its competing phases and elements may have used one too. Put on one zero, their energies agreed within 0.13 meV per atom in nine of ten, but about one magnetic run in fifty ended in another state."}, "notes": ["A learned potential took the relaxation's first steps, and DFT finished it. No distortion of lower symmetry was looked for, except any that an order of spins or orbitals brings, so the crystal may be unstable against one.", "The hull is built from a list of measured and predicted phases of these elements, in the same method. Most of those were relaxed by a learned potential and then loosely by DFT, which in a few left the potential's cell as it was.", "In our tests the cohesive energies of 22 transition metals missed by 0.4 eV per atom on average, and a compound carries its elements' errors in proportion.", "The states at the Fermi level are averaged over about 0.1 eV.", "A label such as Sc1 counts that element's sites, in the structure's order.", "The formation energy is relative to hcp Sc (ferromagnetic in r²SCAN, unlike the real metal; the moments lower that metal by about 40 meV per Sc atom), graphite, trigonal Se and orthorhombic S₈.", "Our list of phases has no other structure of this formula, so none was compared."], "values": {"formation_energy_eV_per_atom": -1.618, "energy_above_hull_meV_per_atom": 0, "cohesive_energy_eV_per_atom": 5.78, "band_gap_eV": 0.0, "states_at_fermi_level_per_eV_per_atom": 0.34, "unenhanced_sommerfeld_coefficient_mJ_per_K2_per_mol_of_atoms": 0.81, "density_g_per_cm3": 4.52, "volume_Å3_per_atom": 17.22, "magnetic_order": "none", "dimensions_of_bonding": 3, "is_polar": false, "nearest_neighbours_Å": {"Sc–C": 2.36, "Sc–S": 2.57, "Sc–Se": 2.64}, "neighbours": {"Sc1": "2 C at 2.36 Å, 1 S at 2.57 Å, 3 Se (1 at 2.64 and 2 at 2.79 Å) and 7 Sc at 3.04 to 3.46 Å [ScC₂SSe₃ octahedron, angles 77 to 100°]", "Sc2": "2 C at 2.36 Å, 1 S at 2.59 Å, 3 Se (1 at 2.66, 1 at 2.82 and 1 at 2.83 Å) and 7 Sc at 3.07 to 3.46 Å [ScC₂SSe₃ octahedron, angles 78 to 99°]", "C": "6 Sc at 2.36 Å", "Se1": "6 Sc (2 at 2.64 and 4 at 2.82 Å)", "Se2": "6 Sc (2 at 2.66, 2 at 2.79 and 2 at 2.83 Å)", "S": "6 Sc (2 at 2.57 and 4 at 2.59 Å)"}, "lowest_mixture_of_other_formulas": [{"formula": "Sc6CSe5", "space_group": "C2/m", "share_of_atoms": 0.375, "formation_energy_eV_per_atom": -1.71, "structure_is_by_analogy": true}, {"formula": "Sc2CSe", "space_group": "P6_3/mmc", "share_of_atoms": 0.375, "formation_energy_eV_per_atom": -1.387, "structure_is_from": "OQMD"}, {"formula": "Sc3CS2", "space_group": "C2/m", "share_of_atoms": 0.25, "formation_energy_eV_per_atom": -1.777, "structure_is_by_analogy": true}], "energy_above_that_mixture_meV_per_atom": -13}, "structure": {"cell": {"a": 6.228, "b": 10.785, "c": 6.495, "beta": 108.71}, "sites": [["Sc", "4i", 0.2067, 0, 0.2034], ["Sc", "8j", 0.2498, 0.3191, 0.2065], ["C", "4g", 0, 0.1672, 0], ["Se", "2c", 0, 0, 0.5], ["Se", "4h", 0, 0.3397, 0.5], ["S", "2b", 0, 0.5, 0]], "relaxed_in": "r²SCAN", "before_relaxation": {"source": "a calculated one from the Alexandria database", "space_group": "C2/m", "cell": {"a": 6.241, "b": 10.807, "c": 6.515, "beta": 108.61}, "sites": [["Sc", "4i", 0.2064, 0, 0.2027], ["Sc", "8j", 0.2496, 0.3191, 0.2064], ["C", "4g", 0, 0.1672, 0], ["Se", "2c", 0, 0, 0.5], ["Se", "4h", 0, 0.3401, 0.5], ["S", "2b", 0, 0.5, 0]]}}, "notes_on_the_results": {"notes": ["Through its 2 C, 3 Se and 1 S, each Sc shares edges with 12 Sc, and corners with 6 Sc (Sc–C/S/Se–Sc 171 to 180°).", "The relaxed crystal is itself among the listed phases, one from Alexandria.", "No lower state came from starting with parallel spins."]}, "run_times": {"relaxation_and_ground_state": ["The learned potential PET-MAD, first guess at the structure, which DFT may not use (12 atoms): 14 s on 4 vCPUs (AMD EPYC).", "r²SCAN single point, 2 runs (12 atoms): 14 s (180 k-points, light settings) and 16 s (45 k-points, spin-polarised) on 4 vCPUs (AMD EPYC).", "r²SCAN single point, 3 runs (12 atoms): from 9 s (180 k-points, spin-polarised, light settings) to 15 s (8×8×8 k-mesh) on 16 vCPUs (AMD EPYC), summing to 33 s.", "r²SCAN relaxation (12 atoms, 192 k-points, 7 steps): 17 s on 16 vCPUs (AMD EPYC).", "r²SCAN single point with band energies (12 atoms, 240 k-points, bands at 306 k-points): 21 s on 16 vCPUs (AMD EPYC).", "Together these used 22 vCPU-minutes."]}}